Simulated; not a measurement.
{"formula": "Ta2VRh", "space_group": "Ama2", "property": "orbital make-up of the electronic states", "method": {"name": "r²SCAN, with Löwdin's projections of the states", "program": "our DFT code", "known_error": "In our tests on 61 crystals, our DFT code and VASP agreed within 0.05 eV on a centre and 1 point on a share nine times in ten, but another choice of orbitals often changes a share by 10 to 60% of itself, and typically moves a centre by 0.1 eV, or by 0.3 for an early metal's d and 0.7 for a metal's p."}, "notes": ["Our DFT code projects the states on free atoms' orbitals, made orthogonal by Löwdin's method, and our own script averages over energy, so counts and shares are approximate.", "A shell's centre is the mean energy of the middle 80% of its filled states, over all its element's atoms, and its marks are the means around their 10% and 90% points. Its count includes its share of the bonds, so a formally empty shell has one too.", "Energies are from the Fermi level, and states are counted down to −12 eV, or −17 for Ta 5d and V 3d. A shell may have gaps between its marks, so its centre is a mean and needn't be a level. Weight in a distant band can pull a mark far out, and the centre too.", "Densities of states are of both spins, and are converged to about 5%, except beside narrow peaks and in dips. Those at the Fermi level are averaged over about 0.1 eV, so beside a steep edge they take in its tail.", "The rest of the states lies in shells that aren't named, such as most elements' outer s, or in no orbital, as between the atoms. Most metals' empty p shells aren't projected on, so their neighbours' counts and shares take in part of that weight.", "These states are calculated without spin–orbit coupling, which would split Ta 5d."], "structure": {"cell": {"a": 5.082, "b": 7.075, "c": 7.044}, "sites": [["Ta", "4a", 0, 0, 0], ["Ta", "4b", 0.25, 0.1245, 0.382], ["V", "4b", 0.25, 0.3745, 0.1314], ["Rh", "4b", 0.25, 0.2497, 0.754]], "relaxed_in": "r²SCAN", "starting_structure": "a calculated one from the Open Quantum Materials Database"}, "values": {"filled_shells": {"Ta 5d": {"electrons_per_atom": 4.0, "centre_eV": -2.47, "lower_mark_eV": -4.8, "upper_mark_eV": -0.7}, "V 3d": {"electrons_per_atom": 3.9, "centre_eV": -1.72, "lower_mark_eV": -4.1, "upper_mark_eV": -0.5}, "Rh 4d": {"electrons_per_atom": 8.1, "centre_eV": -3.52, "lower_mark_eV": -4.8, "upper_mark_eV": -1.6}}, "states_at_the_fermi_level_per_eV_per_atom": 0.46, "mean_states_per_eV_per_atom_in_ranges_from_the_fermi_level": {"−1.5 to 0 eV": 0.95, "−0.3 to 0 eV": 0.49, "0 to 0.3 eV": 0.91, "0 to 1.5 eV": 0.99}, "shares_at_the_fermi_level_percent": {"V 3d": 41, "Ta 5d": 35, "Rh 4d": 15, "the rest": 9}, "states_at_the_fermi_level_per_eV_per_atom_of_its_element": {"Ta 5d": 0.32, "V 3d": 0.76, "Rh 4d": 0.28}}, "ground_state": {"method": "r²SCAN", "program": "our DFT code", "energy_above_hull_meV_per_atom": 34, "magnetic_order": "none"}, "notes_on_the_results": {"notes": ["Within 1.5 eV of the Fermi level the density of states, per eV and atom and averaged over about 0.1 eV, is highest (1.43) at the lower end of that range. Within 1.5 eV of the Fermi level it is lowest (0.44) at −0.10 eV."]}, "run_times": {"this_property": ["Our DFT code, r²SCAN single point with density of states (8 atoms, 7×7×7 k-mesh, 13×13×13 k-mesh for the density of states): 63 s on 16 vCPUs (Intel Xeon)."]}}